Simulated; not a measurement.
{"formula": "PrHBr2", "space_group": "R3m", "property": "effective masses", "method": {"name": "r²SCAN+rVV10 without spin–orbit coupling or phonons, as the bare bands' conductivity masses, averaged over each edge's carriers at 300 K", "program": "Our DFT code and BoltzTraP2 26.3.1", "known_error": "We have no test with 4f electrons in the core, and in our tests against HSE06 with spin–orbit coupling, r²SCAN's mean masses were 8% off for the electrons of 12 semiconductors and 13% off for the holes of nine, which were mostly too light."}, "notes": ["A carrier's mass is the harmonic mean over directions.", "The distance to the next band is the least at one k-point, among the states within 0.1 eV of the edge.", "Real 4f levels, which are left out, can lie within the gap, and then take the place of a band edge.", "Coordinates of k are in the reciprocal axes of the conventional cell.", "The remaining notes are on the crystal's structure and ground state.", "Pr is calculated as trivalent, with its 4f electrons held in the core, so their moment and levels are left out. Its PAW file is pslibrary's, regenerated with an added f projector that was set by agreement with VASP.", "The gap in r²SCAN+rVV10 is usually too narrow, but the 4f levels that are left out, above all Pr's and Tb's, can really lie inside a wide gap, and make the real one narrower still."], "caution": "Some of these results are doubtful; see the notes after them.", "values": {"electron_mass_mₑ": 1.7, "electron_masses_by_direction_mₑ": {"in the ab plane": 1.8, "along c": 1.5}, "electron_density_of_states_mass_mₑ": 5.9, "effective_density_of_conduction_states_at_300_K_per_cm3": 3.6e+20, "conduction_bottom_at": "near k = (0.07, 0.1, 0.07)", "distance_to_the_next_conduction_band_eV": 0.0, "hole_mass_mₑ": 1.3, "hole_masses_by_direction_mₑ": {"in the ab plane": 1.3, "along c": 1.2}, "hole_density_of_states_mass_mₑ": 1.3, "effective_density_of_valence_states_at_300_K_per_cm3": 3.8e+19, "valence_top_at": "zone-boundary point k = (0, 0, 1.5)", "distance_to_the_next_valence_band_eV": 0.98}, "structure": {"cell": {"a": 4.019, "c": 21.088}, "sites": [["Pr", "3a", 0, 0, 0], ["H", "3a", 0, 0, 0.3333], ["Br", "3a", 0, 0, 0.5738], ["Br", "3a", 0, 0, 0.7595]], "relaxed_in": "r²SCAN+rVV10", "starting_structure": "a calculated one from the Alexandria database"}, "ground_state": {"method": "r²SCAN+rVV10", "program": "our DFT code", "energy_above_hull_meV_per_atom": 0, "magnetic_order_without_4f_moments": "none"}, "notes_on_the_results": {"notes": ["HSE06 puts the conduction bottom at zone-boundary point k = (0, 0, 1.5), so the electrons' masses may differ from these."]}, "run_times": {"this_property": ["Our DFT code, r²SCAN+rVV10 single point with band energies, 7 runs (4 atoms, 108 k-points): from 5 s (bands at 1 k-point) to 13 s (bands at 320 k-points) on 4 vCPUs (Intel Xeon), summing to 71 s.", "BoltzTraP2, band interpolation and Boltzmann transport (4 atoms, 4 bands, 495 irreducible k-points): 24 s on 4 vCPUs (AMD EPYC).", "Together these used 6.3 vCPU-minutes."]}}